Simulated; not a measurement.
{"formula": "YRuF6", "space_group": "C2/m", "property": "electric field gradients and quadrupole couplings", "method": {"name": "r²SCAN", "program": "dft", "known_error": "In our tests on 74 crystals, none a known magnet or with a U, 83 quadrupole couplings lay typically 10% from the measured ones, but small ones can be far off, and in four salts with nearly degenerate d orbitals Fe's Mössbauer splittings were mostly 1.6 to 3 times too large."}, "notes": ["The gradients are for atoms at rest. Vzz is the tensor's principal value of largest size. A coupling is the size of eQVzz/h, for the isotope's tabulated quadrupole moment Q (Stone, IAEA, INDC(NDS)-0833, 2021). A site's number counts its element's sites in the structure's order.", "The gradients are those of the magnetic state, whose order, uneven filling of the orbitals or slight distortion can give a site a gradient or an asymmetry that the structure's symmetry forbids. Where it makes a site's atoms differ, the largest is given. An NQR line leaves out the hyperfine field of that order, which would split it.", "The remaining notes are on the crystal's structure and ground state.", "r²SCAN can choose the wrong magnetic order, or give one to a crystal that really has none."], "caution": "The crystal's structure or ground state is in some doubt; see the notes after the results.", "structure": {"cell": {"a": 9.781, "b": 5.869, "c": 5.658, "beta": 124.69}, "sites": [["Y", "2a", 0, 0, 0], ["Ru", "2d", 0, 0.5, 0.5], ["F", "4i", 0.2587, 0, 0.1564], ["F", "8j", 0.0505, 0.2619, 0.314]], "relaxed_in": "r²SCAN", "starting_structure": "a calculated one from the Alexandria database"}, "values": {"sites": {"Y": {"Vzz_1e21_V_per_m2": -3.45, "asymmetry": 0.17}, "Ru": {"Vzz_1e21_V_per_m2": -25.0, "asymmetry": 0.01, "Vzz_axis": "towards a neighbouring F", "isotope": "101Ru", "quadrupole_coupling_size_MHz": 278, "highest_NQR_line_MHz": 83.3}, "F1": {"Vzz_1e21_V_per_m2": 12.0, "asymmetry": 0.07}, "F2": {"Vzz_1e21_V_per_m2": 12.3, "asymmetry": 0.29}}}, "ground_state": {"method": "r²SCAN", "program": "dft", "energy_above_hull_meV_per_atom": 84, "magnetic_order": "antiferromagnetic", "kind_of_order_is_decided_in_this_method": false}, "notes_on_the_results": {"notes": ["By Löwdin's projections, Ru's d orbitals hold 6.17 electrons, and dxy + dx²−y² − (dxz + dyz)/2 − dz² is −0.79, with z along the axis of Vzz. These counts move charge from anions to cations, so they compare only between sites with like neighbours, and to about 0.03 electron. A positive imbalance makes Vzz more positive, but uneven p orbitals, which aren't counted, often outweigh it.", "The remaining notes are on the crystal's structure and ground state.", "The crystal's relaxation began in space group Fm-3m with 8 atoms in the primitive cell, and didn't keep that symmetry.", "The magnetic order is undecided, since the lowest states are too close to rank with confidence.", "The gap depends on the order: in r²SCAN and on the same k-points, another state, with a net moment of 1.0 μB per formula unit, has a gap that is 0.08 eV narrower.", "Without a U, the gap in r²SCAN of a compound with moments on an open d shell can be several times too narrow.", "The ground state leaves out spin–orbit coupling, which is strong on Ru, and can change or remove the moments, and with them the order and any gap."]}, "run_times": {"this_property": ["r²SCAN single point with electric field gradients (32 atoms, 80 k-points, spin-polarised): 86 s on 16 vCPUs (AMD EPYC).", "r²SCAN single point (32 atoms, 80 k-points, spin-polarised): 96 s on 16 vCPUs (AMD EPYC).", "Together these used 49 vCPU-minutes."]}}